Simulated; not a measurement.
{"formula": "CaLa5Mg4", "space_group": "P4/mmm", "property": "Bader charges", "method": {"name": "r²SCAN, with Bader's analysis of the density", "program": "our DFT code", "known_error": "In our tests on over 100 crystals, our DFT code's and VASP's mean charges of an element differed by 0.01 e in the median, and by about 0.3 e at most, in perchlorates, where our DFT code's match a calculation with all the electrons."}, "notes": ["Sites are numbered by element in the order of the structure's list, and are given only where an element's atoms differ by 0.05 e or more.", "A Bader charge is not an oxidation state: in a salt it's usually smaller, and in an alloy it also counts how the atoms share the space.", "Our own script averages the atoms' charges, and gives any maximum of the density on a bond between two like atoms of a non-metal or metalloid to those atoms.", "Electrons between the atoms, as in an electride, count as an atom's unless the density has a maximum there."], "caution": "Some of these results are doubtful; see the notes after them.", "structure": {"cell": {"a": 3.991, "c": 20.997}, "sites": [["Ca", "1a", 0, 0, 0], ["La", "1d", 0.5, 0.5, 0.5], ["La", "2h", 0.5, 0.5, 0.1248], ["La", "2h", 0.5, 0.5, 0.3104], ["Mg", "2g", 0, 0, 0.2163], ["Mg", "2g", 0, 0, 0.4051]], "relaxed_in": "r²SCAN", "starting_structure": "a calculated one from the Alexandria database"}, "values": {"mean_charges_e": {"Ca": null, "La": 0.44, "Mg": -0.71}, "charges_of_unlike_sites_e": {"La1": 0.64, "La2": 0.12, "La3": 0.65, "Mg1": -0.77, "Mg2": -0.65}, "mean_basin_volumes_Å3": {"Ca": 23.4, "La": 36.7, "Mg": 31.0}, "electrons_outside_the_atoms_per_formula_unit": null}, "ground_state": {"method": "r²SCAN", "program": "our DFT code", "energy_above_hull_meV_per_atom": 16, "magnetic_order": "antiferromagnetic"}, "notes_on_the_results": {"notes": ["The density has maxima away from the nuclei, whose 0.22 electrons per formula unit belong to no atom.", "Some are so faint that a small change of the density could remove them. Ca has +0.89 e with them and about +0.67 without, so its charge is not settled.", "The remaining notes are on the crystal's structure and ground state.", "Only some starts reach its moments, and DFT often gives such a metal moments that the real one lacks, so this one's may not be real."]}, "run_times": {"this_property": ["Our DFT code, r²SCAN single point with Bader charges, 2 runs (20 atoms, 144 k-points, spin-polarised): 89 s to 2.6 min each on 16 vCPUs (AMD EPYC)."]}}